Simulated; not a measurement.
{"formula": "OsBe3", "space_group": "I4/mmm", "property": "electric field gradients and quadrupole couplings", "method": {"name": "r²SCAN", "program": "dft", "known_error": "These runs use's own PAW data, which differ from the ground state's."}, "notes": ["The gradients are for atoms at rest. Vzz is the tensor's principal value of largest size. A coupling is the size of eQVzz/h, for the isotope's tabulated quadrupole moment Q (Stone, IAEA, INDC(NDS)-0833, 2021). A site's number counts its element's sites in the structure's order.", "Spin–orbit coupling is left out, which can move the gradients at and beside Os. In our tests it moved some heavy elements' by next to nothing, and Bi's in Bi₂Se₃ by over half.", "We haven't compared a gradient at Os with measurement, so the known error doesn't cover it.", "The remaining notes are on the crystal's structure and ground state.", "In an intermetallic compound, boride, carbide or silicide of a transition metal, the gap in r²SCAN can be too wide as well as too narrow."], "structure": {"cell": {"a": 3.175, "c": 7.505}, "sites": [["Os", "2a", 0, 0, 0], ["Be", "2b", 0, 0, 0.5], ["Be", "4d", 0, 0.5, 0.25]], "relaxed_in": "r²SCAN", "starting_structure": "a calculated one, made by putting other elements into a structure from the Materials Project or the Crystallography Open Database and relaxing it with the learned potential PET-OMat"}, "values": {"sites": {"Os": {"Vzz_1e21_V_per_m2": -53.7, "asymmetry": 0.0, "Vzz_axis": "along c", "isotope": "189Os", "quadrupole_coupling_size_MHz": 1117, "highest_NQR_line_MHz": 559}, "Be1": {"Vzz_1e21_V_per_m2": 0.54, "asymmetry": 0.0, "isotope": "9Be", "quadrupole_coupling_size_MHz": 0.694, "highest_NQR_line_MHz": 0.347}, "Be2": {"Vzz_1e21_V_per_m2": -0.21, "asymmetry": 0.0, "isotope": "9Be", "quadrupole_coupling_size_MHz": 0.274, "highest_NQR_line_MHz": 0.137}}}, "ground_state": {"method": "r²SCAN", "program": "dft", "energy_above_hull_meV_per_atom": 8, "magnetic_order": "none"}, "notes_on_the_results": {"notes": ["By Löwdin's projections in the DFT code, Os's d orbitals hold 6.98 electrons, and dxy + dx²−y² − (dxz + dyz)/2 − dz² is −0.25, with z along the axis of Vzz. These counts move charge from anions to cations, so they compare only between sites with like neighbours, and to about 0.03 electron. A positive imbalance makes Vzz more positive, but uneven p orbitals, which aren't counted, often outweigh it.", "The remaining notes are on the crystal's structure and ground state.", "The crystal lies 8 meV per atom above another structure of this formula, one from our own calculations in space group Pmmn."]}, "run_times": {"this_property": ["r²SCAN single point with electric field gradients (4 atoms, 972 k-points): 9 s on 4 vCPUs (Intel Xeon).", "r²SCAN single point (4 atoms, 972 k-points): 4 s on 4 vCPUs (Intel Xeon).", "Together these used 52 vCPU-seconds."]}}